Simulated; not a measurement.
{"formula": "KNa2PrCl6", "space_group": "R3", "property": "effective masses", "method": {"name": "r²SCAN+rVV10 without spin–orbit coupling or phonons, as the bare bands' conductivity masses, averaged over each edge's carriers at 300 K", "program": "Our DFT code and BoltzTraP2 26.3.1"}, "notes": ["A carrier's mass is the harmonic mean over directions.", "The distance to the next band is the least at one k-point, among the states within 0.1 eV of the edge.", "Real 4f levels, which are left out, can lie within the gap, and then take the place of a band edge.", "Coordinates of k are in the reciprocal axes of the conventional cell.", "The remaining notes are on the crystal's structure and ground state.", "Pr is calculated as trivalent, with its 4f electrons held in the core, so their moment and levels are left out. Its PAW file is pslibrary's, regenerated with an added f projector that was set by agreement with VASP.", "The gap in r²SCAN+rVV10 is usually too narrow, but the 4f levels that are left out, above all Pr's and Tb's, can really lie inside a wide gap, and make the real one narrower still."], "caution": "Some of these results are doubtful; see the notes after them.", "values": {"electron_mass_mₑ": 10, "electron_masses_by_direction_mₑ": {"in the ab plane": 8.9, "along c": 16}, "electron_density_of_states_mass_mₑ": 21, "effective_density_of_conduction_states_at_300_K_per_cm3": 2.4e+21, "conduction_bottom_at": "near k = (0.29, 0.31, 0.52)", "distance_to_the_next_conduction_band_eV": 0.01, "hole_mass_mₑ": 18, "hole_masses_by_direction_mₑ": {"in the ab plane": 15, "along c": 27}, "hole_density_of_states_mass_mₑ": 22, "effective_density_of_valence_states_at_300_K_per_cm3": 2.5e+21, "valence_top_at": "zone-boundary point k = (0, 0.5, 1)", "distance_to_the_next_valence_band_eV": 0.0}, "structure": {"cell": {"a": 7.167, "c": 19.098}, "sites": [["K", "3a", 0, 0, 0], ["Na", "3a", 0, 0, 0.206], ["Na", "3a", 0, 0, 0.7151], ["Pr", "3a", 0, 0, 0.5158], ["Cl", "9b", -0.0034, 0.3152, 0.1171], ["Cl", "9b", 0.0741, 0.7198, 0.2798]], "relaxed_in": "r²SCAN+rVV10", "starting_structure": "a calculated one from the Alexandria database"}, "ground_state": {"method": "r²SCAN+rVV10", "program": "our DFT code", "energy_above_hull_meV_per_atom": 63, "magnetic_order_without_4f_moments": "none"}, "notes_on_the_results": {"notes": ["The conduction band comes within 0.02 eV of its bottom at a point near k = (0.4, −0.39, 0.26) too.", "The valence band comes within 0.02 eV of its top at a point near k = (0.4, −0.39, 0.26) too."], "on_the_method": {"known_error": "We have no test on bands as narrow as its electrons' and holes', whose masses depend strongly on the functional, and whose real carriers often hop as small polarons."}}, "run_times": {"this_property": ["Our DFT code, r²SCAN+rVV10 single point with band energies, 2 runs (10 atoms, 50 k-points): 5 s (bands at 1 k-point) and 9 s (bands at 40 k-points) on 4 vCPUs (AMD EPYC).", "Our DFT code, r²SCAN+rVV10 single point with band energies, 4 runs (10 atoms, 50 k-points): from 5 s (bands at 42 k-points) to 12 s (bands at 320 k-points) on 16 vCPUs (AMD EPYC), summing to 37 s.", "BoltzTraP2, band interpolation and Boltzmann transport (10 atoms, 11 bands, 307 irreducible k-points): 9 s on 4 vCPUs (AMD EPYC).", "Together these used 11 vCPU-minutes."]}}